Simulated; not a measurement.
{"formula": "Ti6Ga2C", "space_group": "Fm-3m", "property": "electric field gradients and quadrupole couplings", "method": {"name": "r²SCAN", "program": "dft", "known_error": "In our tests on 74 crystals, none a known magnet or with a U, 83 quadrupole couplings lay typically 10% from the measured ones, but small ones can be far off, and in four salts with nearly degenerate d orbitals Fe's Mössbauer splittings were mostly 1.6 to 3 times too large."}, "notes": ["The gradients are for atoms at rest. Vzz is the tensor's principal value of largest size. A coupling is the size of eQVzz/h, for the isotope's tabulated quadrupole moment Q (Stone, IAEA, INDC(NDS)-0833, 2021).", "The gradients are those of the magnetic state, whose order, uneven filling of the orbitals or slight distortion can give a site a gradient or an asymmetry that the structure's symmetry forbids. Where it makes a site's atoms differ, the largest is given. An NQR line leaves out the hyperfine field of that order, which would split it."], "caution": "The crystal's structure or ground state is in some doubt; see the notes after the results.", "structure": {"cell": {"a": 8.174}, "sites": [["Ti", "24e", 0.2546, 0, 0], ["Ga", "8c", 0.25, 0.25, 0.25], ["C", "4a", 0, 0, 0]], "relaxed_in": "r²SCAN", "starting_structure": "a calculated one from the Alexandria database"}, "values": {"sites": {"Ti": {"Vzz_1e21_V_per_m2": -8.64, "asymmetry": 0.0, "Vzz_axis": "along ⟨100⟩ (towards a neighbouring C)", "isotope": "49Ti", "quadrupole_coupling_size_MHz": 51.6, "highest_NQR_line_MHz": 11.1}, "Ga": {"Vzz_1e21_V_per_m2": 0.0}, "C": {"Vzz_1e21_V_per_m2": 0.0}}}, "ground_state": {"method": "r²SCAN", "program": "dft", "energy_above_hull_meV_per_atom": 65, "magnetic_order": "ferromagnetic"}, "notes_on_the_results": {"notes": ["Among the atoms of Ti, Vzz lies along 3 different directions.", "The remaining notes are on the crystal's structure and ground state.", "DFT often gives a metal weak moments that the real one lacks, so this one's may not be real."]}, "run_times": {"this_property": ["r²SCAN single point with electric field gradients (9 atoms, 14×14×14 k-mesh, spin-polarised): 18 s on 16 vCPUs (AMD EPYC).", "r²SCAN single point with electric field gradients (9 atoms, 11×11×11 k-mesh, spin-polarised): 52 s on 4 vCPUs (AMD EPYC).", "Together these used 8.3 vCPU-minutes."]}}